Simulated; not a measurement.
{"material": "amorphous Ga₂O₃", "defect": "interstitial Ti", "method": "These results are calculated by density functional theory, in the hybrid HSE06 unless a key names another functional. The film is modelled by 6 periodic cells, with no surface, which were chosen from 8 for a low energy and a wide gap. First the learned potential PET-MAD-S 1.6 quenched them from the melt at about 50 K/ps, with springs to keep hot anions from pairing. r²SCAN then aged each by keeping whichever of over 100 local disturbances lowered it, and r²SCAN+rVV10 relaxed it to zero stress. Plain r²SCAN then relaxed its atoms once more. Each site is a random hollow of a cell. The film only relaxes about the defect, and isn't melted or annealed with it, so an impurity that was there during growth may be bonded otherwise. The search can move the defect by a bond or more, and to another place at each charge. Our plane-wave PAW DFT code relaxed each charge at fixed volume and spin, first in r²SCAN (500 eV) from distorted starts and from the neighbouring charges' structures, and then in HSE06 (450 eV) from the best of those, at the k-point (¼, ¼, ¼), with Γ too for the band edges. Spin–orbit coupling and zero-point motion are left out. Charged cells have Kumagai and Oba's correction, and vertical levels that of Gake et al., both in our own code, with the film's dielectric constants from perturbation theory in r²SCAN, at Γ in one to three of its cells.", "known_error": "In our tests, mostly on vacancies, H and main-group guests in oxides and nitrides, a site's thermodynamic level in HSE06 moved by 0.05 eV in VASP at the same structures (root mean square), by 0.2 in a cell four times as large, and by 0.2 with 60% more starts, which moved a mean of six sites by 0.1. Most hardly moved, and a few by 1 eV or more. Those starts moved HSE06's vertical levels by 0.4 eV, and formation energies in both HSE06 and r²SCAN by 0.2, apart from two sites in Si₃N₄. Where we compared them, HSE06's gaps of such cells lay from about 1.5 eV under measured ones (SiO₂ and AlN) to about 1 over (Nb₂O₅), so whether a level near an edge is in a real film's gap isn't settled.", "check_against_measurements": "In HSE06, eleven vertical levels in amorphous oxides were 0.9 eV from measured absorption, photoemission and detrapping energies (root mean square), which misses our bar of 0.6, though an absorption also has the attraction that these leave out. The error in a change was 1.2 eV, against 2.1 for predicting none. HSE06's thermodynamic levels in two silicate glasses failed against redox potentials in melts: under 80% of pairs were in order, and changes were worse than predicting none. A melt compensates each charge and these cells don't, and the errors follow the defect's charge, by about 1 eV for each unit.", "definitions": "A level is the Fermi level at which two relaxed charges are equal in energy, whatever barrier lies between them. A vertical level keeps the atoms of its first charge, and has no attraction between electron and hole. Each method's edges are its own highest filled and lowest empty levels of the same cell with nothing added. They can be tail states, and they and the film's own traps can lie on the miscoordinated atoms that a fast quench leaves. U is the level at which a charge gains an electron less that at which it loses one. It is given only at sites where every carrier is on or beside the defect, and the spin on the Ti changes in both steps with no bond between anions made or broken, so its mean needn't be the difference of the mean levels. A carrier counts as spread if under about half of it lies in a sphere of 15 atoms' volume. So small a cell can't hold a shallow, hydrogen-like state. A state with no unpaired electron is spin-restricted. Each method has its own state of each charge, which is the lowest that it found, except that one with a spread carrier has to be 0.7 eV lower to count, and one with a carrier trapped elsewhere 0.5 eV. Charges that weren't tried can be lower, as the film itself can trap further carriers. A bond is any contact within 0.45 Å of the covalent radii's sum that no third atom bridges at over 80°. Formation energies have the Fermi level at the method's own valence edge, and exchange atoms with ω-Ti. They leave out what the glass itself gained, where undoing the defect shows a gain. If the Ti held all the change, its formal valence would be the charge. An atom's spin or share is that in its Voronoi cell.", "charges_tried": ["+3", "+2", "+1", "0"], "charges_left_out_as_too_large_for_the_cell": ["+4"], "site": "6 of 6", "place_angstrom": [5.13, 7.34, 1.63], "the_host_cells_atoms_by_number_of_bonds_in_r2scan": {"Ga": {"4": 22, "5": 18, "6": 2}, "O": {"2": 3, "3": 56, "4": 4}}, "structure_before_relaxing_made_from_the_r2scan_host": {"lattice_angstrom": [[10.767, -0.296, 0.068], [-0.297, 10.896, -0.041], [0.068, -0.041, 10.843]], "positions_angstrom": {"Ga1": [1.14, 9.29, 4.59], "Ga2": [8.13, 7.17, 9.25], "Ga3": [4.79, 4.86, 0.23], "Ga4": [2.76, 0.01, 2.78], "Ga5": [1.93, 0.48, 8.75], "Ga6": [10.46, 2.01, 8.88], "Ga7": [9.62, 10.47, 2.36], "Ga8": [2.63, 6.65, 9.75], "Ga9": [4.43, 1.13, 6.6], "Ga10": [5.37, 4.27, 3.19], "Ga11": [-0.05, 8.77, 7.74], "Ga12": [5.37, 4.88, 6.39], "Ga13": [1.69, 6.55, 6.71], "Ga14": [8.33, 4.07, 7.97], "Ga15": [5.57, 1.28, 2.25], "Ga16": [6.08, 7.31, 3.98], "Ga17": [6.95, 11.04, 4.67], "Ga18": [4.02, 10.32, 0.0], "Ga19": [9.45, 6.31, 5.85], "Ga20": [8.25, 4.19, 0.0], "Ga21": [6.28, 8.05, 6.69], "Ga22": [5.65, 3.15, 8.64], "Ga23": [2.65, 7.14, 3.75], "Ga24": [8.39, 2.48, 2.87], "Ga25": [3.41, 2.12, 11.18], "Ga26": [9.33, 2.96, 5.45], "Ga27": [10.01, 5.32, 2.82], "Ga28": [4.48, 9.49, 4.92], "Ga29": [5.53, 7.92, 10.11], "Ga30": [7.33, 6.42, 1.52], "Ga31": [8.85, 9.33, 5.57], "Ga32": [0.51, 1.8, 3.92], "Ga33": [7.67, 0.89, 7.79], "Ga34": [1.18, 8.7, 1.13], "Ga35": [2.63, 3.78, 7.97], "Ga36": [0.85, 4.3, 10.81], "Ga37": [6.8, 9.46, 1.71], "Ga38": [7.45, 1.35, 10.71], "Ga39": [3.2, 9.1, 7.88], "Ga40": [9.34, 10.01, 10.29], "Ga41": [2.76, 3.79, 5.13], "Ga42": [2.18, 4.18, 2.38], "O43": [0.66, 10.89, 3.37], "O44": [6.39, 8.95, 4.95], "O45": [4.17, 9.08, 9.45], "O46": [4.62, 4.16, 4.86], "O47": [1.85, 3.05, 0.83], "O48": [8.11, 0.2, 9.44], "O49": [8.92, 5.49, 1.32], "O50": [6.5, -0.11, 2.95], "O51": [2.04, 2.83, 3.69], "O52": [9.03, 2.27, 7.66], "O53": [2.38, 5.37, 3.85], "O54": [0.07, 2.28, 5.57], "O55": [6.5, 7.65, 8.47], "O56": [3.31, 2.58, 6.48], "O57": [-0.04, 7.01, 7.15], "O58": [5.67, 0.92, 0.41], "O59": [4.03, 4.42, 1.88], "O60": [1.33, 8.23, 2.96], "O61": [5.92, 6.48, 5.75], "O62": [3.74, 1.43, 2.11], "O63": [6.7, 3.9, 7.17], "O64": [8.67, 10.06, 3.92], "O65": [8.17, 10.5, 0.97], "O66": [7.73, 10.59, 6.42], "O67": [5.39, 0.42, 5.21], "O68": [0.04, 0.58, 9.38], "O69": [8.01, 1.86, 4.66], "O70": [8.22, 2.55, 1.02], "O71": [10.43, 9.47, 0.98], "O72": [10.1, 3.4, 10.07], "O73": [6.35, 2.79, 2.83], "O74": [1.39, 9.46, 8.58], "O75": [2.65, 9.86, 1.26], "O76": [4.5, 3.23, 10.19], "O77": [6.45, 5.7, 3.11], "O78": [9.35, 8.56, 9.07], "O79": [8.32, 7.74, 6.36], "O80": [4.35, 6.46, 10.46], "O81": [1.32, 7.36, -0.02], "O82": [1.92, 4.76, 6.51], "O83": [9.19, 4.58, 6.39], "O84": [7.26, 7.95, 2.61], "O85": [0.71, 5.12, 1.68], "O86": [3.22, 0.03, 7.41], "O87": [4.56, 8.86, 6.66], "O88": [2.82, 10.2, 4.4], "O89": [4.4, 4.49, 7.96], "O90": [2.01, 4.9, 9.48], "O91": [1.53, 2.37, 8.52], "O92": [10.02, 1.42, 2.63], "O93": [5.3, 9.14, 0.75], "O94": [4.32, 7.93, 3.7], "O95": [5.84, 1.42, 7.87], "O96": [7.25, 7.6, 0.01], "O97": [9.37, 3.82, 3.69], "O98": [3.19, 0.66, 10.14], "O99": [7.31, 2.98, 9.57], "O100": [10.65, 9.31, 6.05], "O101": [2.78, 7.21, 8.01], "O102": [6.56, 5.01, 0.49], "O103": [8.53, 5.39, 9.23], "O104": [2.04, 7.79, 5.41], "O105": [9.96, 6.56, 4.15], "Ti106": [5.13, 7.34, 1.63]}}, "gap_in_hse06_ev": 3.7, "gap_in_r2scan_ev": 2.48, "levels": [{"charges": "+3/+2", "above_valence_edge_in_hse06_ev": 3.51, "below_conduction_edge_in_hse06_ev": 0.18}, {"charges": "+2/+1", "above_valence_edge_in_hse06_ev": 3.65, "below_conduction_edge_in_hse06_ev": 0.05}, {"charges": "+1/0", "above_valence_edge_in_hse06_ev": 4.29, "below_conduction_edge_in_hse06_ev": -0.59, "notes_on_hse06": ["Here it lies above the conduction edge, so charge 0 is at best metastable."]}], "vertical_levels": [{"from_charge": "+2", "to_charge": "+3", "above_valence_edge_in_hse06_ev": 2.38, "below_conduction_edge_in_hse06_ev": 1.32}, {"from_charge": "+1", "to_charge": "+2", "above_valence_edge_in_hse06_ev": 1.63, "below_conduction_edge_in_hse06_ev": 2.06}, {"from_charge": "0", "to_charge": "+1", "above_valence_edge_in_hse06_ev": 3.39, "below_conduction_edge_in_hse06_ev": 0.31}], "u_by_charge_in_hse06_ev": {"+2": 0.13, "+1": 0.64}, "states_in_hse06": [{"charge": "+3", "unpaired_electrons": 1, "carriers": "on or beside the defect", "lowest_of_the_charges_tried_at_fermi_levels": "below 3.51 eV", "formation_energy_in_r2scan_ev": -8.1, "correction_included_in_hse06_ev": 2.08, "bonds_of_the_added_Ti": "O at 1.88, O at 2.10, O at 2.13, O at 2.17, O at 2.19, O at 2.36 Å", "atoms_with_most_spin": [{"atom": "Ti106", "spin": 0.91}], "unpaired_electrons_tried_in_either_method": [1], "starts": {"HSE06": 2, "r²SCAN": 8}, "largest_force_ev_per_angstrom": 0.037, "relaxed_positions_of_atoms_that_moved_over_0.15_angstrom": {"Ga1": [1.14, 9.55, 4.73], "Ga4": [2.8, 0.11, 2.9], "Ga13": [1.82, 6.62, 6.77], "Ga19": [9.63, 6.25, 5.89], "Ga23": [1.43, 7.0, 3.76], "Ga27": [9.9, 5.09, 2.71], "Ga32": [0.49, 2.05, 3.76], "Ga34": [1.09, 8.96, 1.22], "Ga36": [0.78, 4.14, 10.75], "Ga41": [2.7, 3.61, 5.25], "Ga42": [2.25, 4.42, 2.2], "O43": [0.74, 11.17, 3.36], "O45": [4.35, 9.18, 9.46], "O46": [4.4, 4.31, 4.81], "O51": [1.92, 3.31, 3.64], "O53": [2.71, 6.17, 2.82], "O54": [0.18, 2.47, 5.46], "O59": [4.07, 4.18, 1.74], "O60": [0.86, 8.61, 3.06], "O68": [0.01, 0.55, 9.2], "O70": [8.04, 2.58, 1.03], "O71": [10.47, 9.72, 0.89], "O73": [6.29, 2.79, 2.96], "O75": [2.84, 9.73, 1.53], "O77": [6.08, 5.83, 2.87], "O79": [8.44, 7.63, 6.13], "O80": [4.33, 6.51, 10.69], "O81": [1.99, 7.58, 0.48], "O85": [0.59, 5.09, 1.55], "O88": [2.81, 10.3, 4.52], "O93": [5.19, 8.95, 0.9], "O94": [4.42, 8.2, 3.48], "O97": [9.11, 3.84, 3.72], "O98": [3.07, 0.58, 10.35], "O100": [10.66, 9.42, 6.16], "O102": [6.56, 5.06, 0.31], "O105": [10.5, 6.06, 4.21], "Ti106": [3.7, 7.73, 1.82]}}, {"charge": "+2", "unpaired_electrons": 2, "carriers": "on or beside the defect", "lowest_of_the_charges_tried_at_fermi_levels": "above 3.51 eV and below 3.65 eV", "correction_included_in_hse06_ev": 1.06, "bonds_of_the_added_Ti": "O at 2.03, O at 2.19, O at 2.25, O at 2.31, O at 2.32, O at 2.40 Å", "atoms_with_most_spin": [{"atom": "Ti106", "spin": 1.69}], "other_minima": [{"uncorrected_energy_over_this_in_hse06_ev": -0.08, "unpaired_electrons": 2, "carriers": "some away from the defect"}, {"uncorrected_energy_over_this_in_hse06_ev": 0.37, "unpaired_electrons": 2}, {"uncorrected_energy_over_this_in_hse06_ev": 0.45, "unpaired_electrons": 2}], "unpaired_electrons_tried_in_either_method": [0, 2], "starts": {"HSE06": 4, "r²SCAN": 17}, "largest_force_ev_per_angstrom": 0.033, "relaxed_positions_of_atoms_that_moved_over_0.15_angstrom": {"Ga1": [1.13, 9.55, 4.71], "Ga13": [1.84, 6.61, 6.75], "Ga19": [9.66, 6.23, 5.91], "Ga23": [1.44, 6.99, 3.76], "Ga27": [9.91, 5.08, 2.72], "Ga32": [0.5, 2.02, 3.78], "Ga34": [1.09, 8.9, 1.18], "Ga36": [0.81, 4.15, 10.75], "Ga41": [2.75, 3.61, 5.23], "Ga42": [2.26, 4.39, 2.22], "O43": [0.72, 11.15, 3.35], "O44": [6.52, 8.93, 5.05], "O45": [4.34, 9.18, 9.45], "O46": [4.46, 4.28, 4.81], "O51": [1.95, 3.23, 3.64], "O53": [2.7, 6.06, 2.94], "O54": [0.17, 2.45, 5.47], "O57": [0.09, 7.02, 7.22], "O59": [4.11, 4.21, 1.74], "O60": [0.85, 8.59, 3.04], "O68": [0.02, 0.56, 9.23], "O71": [10.46, 9.69, 0.89], "O75": [2.79, 9.75, 1.45], "O77": [6.26, 5.78, 2.98], "O79": [8.49, 7.59, 6.19], "O81": [1.84, 7.46, 0.43], "O85": [0.59, 5.03, 1.58], "O93": [5.23, 9.0, 0.87], "O94": [4.51, 8.19, 3.57], "O97": [9.11, 3.83, 3.73], "O98": [3.1, 0.61, 10.3], "O105": [10.5, 6.05, 4.22], "Ti106": [3.69, 7.64, 1.8]}}, {"charge": "+1", "unpaired_electrons": 1, "carriers": "on or beside the defect", "lowest_of_the_charges_tried_at_fermi_levels": "above 3.65 eV", "formation_energy_in_r2scan_ev": -2.81, "correction_included_in_hse06_ev": 0.43, "bonds_of_the_added_Ti": "O at 1.94, O at 2.13, O at 2.14, O at 2.14, O at 2.33, Ga at 2.56 Å", "atoms_with_most_spin": [{"atom": "Ti106", "spin": 0.94}], "other_minima": [{"uncorrected_energy_over_this_in_hse06_ev": 0.1, "unpaired_electrons": 1, "carriers": "some spread over the cell"}, {"uncorrected_energy_over_this_in_hse06_ev": 0.2, "unpaired_electrons": 1, "carriers": "some spread over the cell"}, {"uncorrected_energy_over_this_in_hse06_ev": 0.22, "unpaired_electrons": 3, "carriers": "some away from the defect"}, {"uncorrected_energy_over_this_in_hse06_ev": 0.26, "unpaired_electrons": 1}, {"uncorrected_energy_over_this_in_hse06_ev": 0.51, "unpaired_electrons": 3, "carriers": "some away from the defect"}, {"uncorrected_energy_over_this_in_hse06_ev": 0.64, "unpaired_electrons": 3, "carriers": "some away from the defect"}], "unpaired_electrons_tried_in_either_method": [1, 3], "starts": {"HSE06": 7, "r²SCAN": 14}, "largest_force_ev_per_angstrom": 0.017, "relaxed_positions_of_atoms_that_moved_over_0.15_angstrom": {"Ga4": [2.77, 0.2, 2.96], "Ga10": [5.22, 4.31, 3.25], "Ga23": [2.29, 6.78, 3.53], "Ga34": [1.1, 8.87, 1.31], "Ga41": [2.54, 3.66, 5.2], "Ga42": [2.06, 4.02, 2.45], "O46": [4.4, 4.28, 4.88], "O47": [1.73, 2.94, 0.88], "O51": [2.16, 2.52, 3.68], "O53": [1.79, 5.01, 4.02], "O54": [0.17, 2.46, 5.53], "O59": [3.9, 4.33, 1.9], "O60": [0.9, 8.26, 3.02], "O71": [10.46, 9.59, 0.89], "O75": [2.82, 9.78, 1.54], "O77": [6.11, 5.85, 2.91], "O80": [4.38, 6.53, 10.72], "O81": [2.06, 7.6, 0.43], "O82": [1.92, 4.75, 6.66], "O90": [2.01, 4.93, 9.63], "O94": [4.57, 8.33, 3.42], "O98": [3.08, 0.57, 10.28], "O104": [2.05, 7.61, 5.27], "O105": [9.76, 6.53, 4.14], "Ti106": [3.74, 7.87, 1.73]}}, {"charge": "0", "unpaired_electrons": 2, "carriers": "on or beside the defect", "bonds_of_the_added_Ti": "O at 2.09, O at 2.19, O at 2.23, O at 2.32, O at 2.38, Ga at 2.56 Å", "atoms_with_most_spin": [{"atom": "Ti106", "spin": 1.67}], "other_minima": [{"uncorrected_energy_over_this_in_hse06_ev": -0.14, "unpaired_electrons": 2, "carriers": "some away from the defect"}, {"uncorrected_energy_over_this_in_hse06_ev": 0.16, "unpaired_electrons": 2, "carriers": "some away from the defect"}], "unpaired_electrons_tried_in_either_method": [0, 2, 4], "starts": {"HSE06": 3, "r²SCAN": 14}, "largest_force_ev_per_angstrom": 0.026, "relaxed_positions_of_atoms_that_moved_over_0.15_angstrom": {"Ga4": [2.74, 0.17, 2.9], "Ga10": [5.22, 4.33, 3.23], "Ga16": [6.2, 7.4, 3.95], "Ga23": [2.33, 6.75, 3.55], "Ga31": [8.69, 9.17, 5.52], "Ga34": [1.09, 8.84, 1.27], "Ga41": [2.53, 3.64, 5.19], "Ga42": [2.06, 4.04, 2.44], "O44": [6.74, 8.84, 5.09], "O46": [4.4, 4.25, 4.85], "O50": [6.61, 0.02, 2.95], "O51": [2.16, 2.52, 3.65], "O53": [1.75, 4.99, 4.03], "O54": [0.19, 2.46, 5.51], "O59": [3.9, 4.32, 1.88], "O60": [0.87, 8.23, 2.98], "O75": [2.78, 9.8, 1.49], "O77": [6.13, 5.87, 2.91], "O79": [8.41, 7.63, 6.63], "O80": [4.38, 6.52, 10.62], "O81": [1.94, 7.56, 0.34], "O84": [7.4, 7.97, 2.55], "O88": [2.7, 10.22, 4.48], "O94": [4.72, 8.43, 3.48], "O98": [3.09, 0.59, 10.25], "O100": [10.56, 9.22, 5.98], "O104": [2.03, 7.63, 5.27], "O105": [9.7, 6.54, 4.18], "Ti106": [3.77, 7.81, 1.73]}}]}